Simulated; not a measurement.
{"formula": "ZnO", "space_group": "P6_3mc", "property": "point defect", "of": {"defect": "Li on Zn's site", "site": ["Zn", "2a", 0, 0, 0]}, "method": {"name": "HSE06 supercell at one k-point, with the atoms held where r²SCAN left them after a search in PBEsol, and corrected for its size", "program": "VASP 6.6.1, with our DFT code for the band gap and the permittivities, and pydefect 0.10.1 for the correction"}, "notes": ["Only the nearest neighbours are listed, so longer bonds may be left out.", "The remaining notes are on the crystal's structure and ground state.", "A crystal with this formula and space group has been made, but this one began from another, predicted structure, and needn't have the same arrangement of atoms.", "The gap of an oxide of Zn, Cd, In or tetravalent Sn in r²SCAN is often half the real one."], "caution": "Some of these results are doubtful; see the notes after them.", "values": {"host_band_gap_eV": 2.44, "stable_charges": [0, -1], "transition_levels": [{"charges": "0/-1", "above_valence_band_eV": null, "below_conduction_band_eV": null}]}, "structure": {"cell": {"a": 3.224, "c": 15.732}, "sites": [["Zn", "2a", 0, 0, 0], ["Zn", "2b", "1/3", "2/3", 0.1665], ["Zn", "2b", "1/3", "2/3", 0.8333], ["O", "2a", 0, 0, 0.1252], ["O", "2b", "1/3", "2/3", 0.292], ["O", "2b", "1/3", "2/3", 0.9588]], "relaxed_in": "r²SCAN", "starting_structure": "a calculated one from the Open Quantum Materials Database"}, "ground_state": {"method": "r²SCAN", "program": "our DFT code", "energy_above_hull_meV_per_atom": 6, "magnetic_order": "none"}, "notes_on_the_results": {"notes": ["Charges from +1 to −1 were calculated, in a supercell of 108 atoms whose images lie 9.7 Å apart. There, at one mean-value k-point, away from Γ, VASP relaxed ten defect structures with PBEsol, and then, with r²SCAN, the best at each charge that the defect held. A relaxation stops, often at its first step in the second functional, once it is predicted to gain under 4 meV more in the first or 8 meV in the second, and that gain is counted. One that runs out of steps may have up to 50 meV left. The size correction (after Kumagai and Oba) uses a static permittivity of 9.1 to 9.4 by axis. Of three sites it is on the one that is lowest at a charge of −1, by 0.01 and 0.03 eV in PBEsol. Its other charges were started only there, and on another site its levels may differ.", "VASP then ran HSE06 on three of the defect's structures and on the perfect cell, with the atoms held. Those are the states that were stable in r²SCAN or might become so, and the hybrid hasn't tested any other charge. The valence-band top is the perfect cell's highest level, moved by r²SCAN's step from its k-point to the true top, and the gap of 2.4 eV is HSE06's by our DFT code.", "A carrier is widely spread in the hybrid. In so small a cell its exchange with itself and the size correction then make its level too deep, so that isn't settled. In our tests such acceptors came out 0.15 to 0.35 eV deeper than measured.", "As the Fermi level rises through the gap, the defect's charge goes from 0 to −1. (0/−1) isn't settled, and came out 0.31 eV above the valence-band top and 2.13 eV below the conduction-band bottom. No positive state was found to be stable in the gap (though the crossing (+1/0) lies only 0.18 eV inside the valence band).", "Counting from the valence-band top, the study from r²SCAN's energies, in the same gap, has (0/−1) not settled.", "At a charge of −1, it has 4 O at 1.96 Å, where Zn had 4 O at 1.97 Å. At a charge of 0, with one unpaired electron, it has 4 O at 1.97 Å, where Zn had 4 O at 1.97 Å.", "At a charge of 0 a carrier has a wide orbital, which in so small a cell gains up to 0.10 eV too much by exchange with itself, so it may be bound that much less. At a charge of 0 the structure wasn't relaxed in the hybrid, and may spread the hole too far in so polar a crystal, so its level may be deeper.", "HSE06 often makes so wide a gap too narrow, by a few tenths of an eV or, in the widest, by over 2 eV, so levels may lie further from one edge or both than is given, and one just inside the true gap may be missed.", "The remaining notes are on the crystal's structure and ground state.", "The crystal lies 6 meV per atom above another structure of this formula, a measured one (COD 2300450) in space group P6_3mc too but with its atoms arranged differently."], "on_the_method": {"known_error": "Only two deep acceptors' levels were checked, which were 0.06 and 0.13 eV deeper than measured."}}, "run_times": {"this_property": ["Our DFT code, r²SCAN single point (12 atoms, 98 k-points): 8 s on 4 vCPUs (AMD EPYC).", "Our DFT code, HSE06 single point (12 atoms, 162 k-points): 40 s on 16 vCPUs (AMD EPYC).", "Our DFT code, r²SCAN single point with band energies (12 atoms, 162 k-points, bands at 4 k-points): 9 s on 4 vCPUs (AMD EPYC).", "Our DFT code, r²SCAN DFPT Γ-point phonons, permittivity and Born charges with their ground state (12 atoms, 200 k-points, 675-point k-mesh for the density and further k-points of its own for the field's response): 90 s on 16 vCPUs (AMD EPYC).", "pydefect, finite-size charge corrections, 15 runs: 3 to 5 s each on 4 vCPUs (AMD EPYC), summing to 51 s.", "Its runs, timed or not, include those on the perfect crystal, and the semilocal search for the defect's structures."]}}